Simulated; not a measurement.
{"formula": "Th7Rh3", "space_group": "P6_3mc", "property": "relaxed structure and ground state", "method": {"name": "r²SCAN-L", "program": "VASP 6.6.1", "in_general": "The crystal is relaxed with density functional theory in VASP, a plane-wave PAW code, using r²SCAN-L, a meta-GGA functional that takes the density's Laplacian in place of the orbitals' kinetic energy, with spin. DFT starts from a learned potential's guess (PET-MAD or PET-OMat) where that lies near the starting structure, and from the starting structure too where the guess goes far. A few collinear magnetic orders are tried wherever a moment survives, and the relaxation keeps the starting symmetry unless such an order lowers it. All this is at 0 K, for perfectly ordered crystals, without zero-point energy, spin–orbit coupling, a Hubbard U or long-range dispersion forces. VASP gives the energies, forces and stresses, and our own optimiser moves the atoms and the cell, with the stress corrected for the finite cutoff. With moments it converges badly in VASP at these settings. In our tests on 16 small magnets a tenth of its runs failed, and only four crystals had a result after four or more hours on 16 CPUs. Four elements that it doesn't take here converged in it to energies that seem too low by over 0.1 eV per atom, and a compound could do the same.", "caveats": ["In our tests this functional took one or more elements, which it isn't run on, to energies that seem too low by over 0.1 eV per atom. A compound could do the same."]}, "notes": ["Thorium has no stable isotope, so this crystal is radioactive."], "values": {"volume_Å3_per_atom": 27.71, "density_g_per_cm3": 11.59, "formation_energy_eV_per_atom": -0.582, "band_gap_eV": 0.0, "magnetic_order": "none"}, "structure": {"cell": {"a": 10.06, "c": 6.323}, "sites": [["Th", "2b", "1/3", "2/3", 0], ["Th", "6c", 0.1279, 0.8721, 0.1735], ["Th", "6c", 0.4574, 0.5426, 0.4711], ["Rh", "6c", 0.1857, 0.8143, 0.7283]], "relaxed_in": "r²SCAN-L", "starting_structure": "a measured one from the Crystallography Open Database", "before_relaxation": {"space_group": "P6_3mc", "cell": {"a": 10.028, "c": 6.293}, "sites": [["Th", "2b", "1/3", "2/3", 0], ["Th", "6c", 0.126, 0.874, 0.19], ["Th", "6c", 0.456, 0.544, 0.47], ["Rh", "6c", 0.185, 0.815, 0.75]]}}, "measured": ["Measured at an unlisted temperature: a = 10.028 Å and c = 6.293 Å (Ferro and Rambaldi, Acta Crystallographica 14, 1094, 1961; COD 2310902). The relaxed volume is 1.1% larger. In the measured cell, the relaxed fractional coordinates put every atom within 0.09 Å of its measured place."], "notes_on_the_results": {"notes": ["Relaxed Th₇Rh₃: space group P6_3mc, 20 atoms in the primitive cell, 27.71 Å³ per atom, 11.59 g/cm³", "Neighbours: Th1 has 3 Rh at 3.09 Å and 12 Th at 3.65 to 3.98 Å. Th2 has 4 Rh (2 at 2.89, 1 at 2.99 and 1 at 3.65 Å) and 11 Th at 3.64 to 3.87 Å. Th3 has 4 Rh (2 at 2.89 and 2 at 3.59 Å, the nearest two 101° apart) and 11 Th at 3.49 to 3.98 Å. Rh has 9 Th (6 at 2.89 to 3.09 and 3 at 3.59 to 3.65 Å).", "Formation energy: −0.582 eV per atom, from fcc Th (space group Fm-3m) and fcc Rh (space group Fm-3m).", "Magnetism: no moments. No lower state came from starting with parallel spins.", "Band gap (r²SCAN-L): none, so it is a metal. The density of states at the Fermi level, averaged over about 0.1 eV, is 1.17 per eV per atom."]}, "run_times": {"this_calculation": ["VASP, r²SCAN-L single point (20 atoms, 12 k-points, spin-polarised, light settings): 79 min on 4 vCPUs (AMD EPYC).", "VASP, r²SCAN-L single point, 3 runs (20 atoms): from 13 min (80 k-points, light settings) to 95 min (80 k-points, spin-polarised, light settings) on 16 vCPUs, summing to 2.7 h.", "The learned potential PET-OMat, finite-difference Hessian to precondition DFT's relaxation, 2 runs (20 atoms): 7 to 13 s each on 4 vCPUs (AMD EPYC).", "VASP, r²SCAN-L relaxation, 2 runs (20 atoms): 32 min (45 k-points, 4 steps) and 70 min (112 k-points, 5 steps) on 16 vCPUs.", "VASP, r²SCAN-L single point with band energies (20 atoms, 112 k-points, bands at 52 k-points): 61 min on 16 vCPUs (AMD EPYC).", "Together these used 93 vCPU-hours."]}}